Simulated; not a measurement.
{"formula": "C28H12F2I2N4S12", "space_group": "P-1", "property": "Bader charges", "method": {"name": "r²SCAN+rVV10, with Bader's analysis of the density", "program": "our DFT code", "known_error": "In our tests on over 100 crystals, our DFT code's and VASP's mean charges of an element differed by 0.01 e in the median, and by about 0.3 e at most, in perchlorates, where our DFT code's match a calculation with all the electrons."}, "notes": ["Sites are numbered by element in the order of the structure's list, and are given only where an element's atoms differ by 0.05 e or more.", "A Bader charge is not an oxidation state: in a salt it's usually smaller, and in an alloy it also counts how the atoms share the space.", "Our own script averages the atoms' charges, and gives any maximum of the density on a bond between two like atoms of a non-metal or metalloid to those atoms.", "Electrons between the atoms, as in an electride, count as an atom's unless the density has a maximum there.", "The values leave out spin–orbit coupling.", "The remaining notes are on the crystal's structure and ground state.", "Without a U, r²SCAN+rVV10 can turn an insulating salt or complex with moments into a metal."], "caution": "The crystal's structure or ground state is in some doubt; see the notes after the results.", "values": {"mean_charges_e": {"C": 0.05, "H": 0.12, "N": -1.3, "S": 0.27, "I": 0.33, "F": -0.69}, "charges_of_unlike_sites_e": {"C1": -0.31, "C2": -0.17, "C3": -0.32, "C4": 0.93, "C5": 0.91, "C6": -0.31, "C7": 0.22, "C8": -0.08, "C9": -0.39, "C10": -0.32, "C11": 0.05, "C12": 0.03, "C13": -0.1, "C14": 0.49, "H1": 0.18, "H2": 0.11, "H3": 0.08, "H4": 0.15, "H5": 0.08, "H6": 0.12, "S1": 0.21, "S2": 0.3, "S3": 0.31, "S4": 0.31, "S5": 0.3, "S6": 0.19}, "mean_basin_volumes_Å3": {"C": 9.8, "H": 5.8, "N": 22.1, "S": 24.4, "I": 40.1, "F": 14.7}}, "structure": {"cell": {"a": 6.648, "b": 7.556, "c": 17.412, "alpha": 93, "beta": 98.75, "gamma": 103.72}, "sites": [["C", "2i", 0.028, 0.2251, 0.0344], ["C", "2i", 0.034, 0.116, 0.1716], ["C", "2i", 0.0344, 0.7215, 0.0374], ["C", "2i", 0.0355, 0.9889, 0.6184], ["C", "2i", 0.0614, 0.2674, 0.5617], ["C", "2i", 0.0556, 0.6273, 0.1782], ["C", "2i", 0.0676, 0.9028, 0.428], ["C", "2i", 0.1873, 0.5015, 0.3177], ["C", "2i", 0.2353, 0.1538, 0.1608], ["C", "2i", 0.2556, 0.6583, 0.1631], ["C", "2i", 0.2837, 0.952, 0.464], ["C", "2i", 0.3722, 0.8282, 0.5075], ["C", "2i", 0.3979, 0.6332, 0.3175], ["C", "2i", 0.4208, 0.1233, 0.4589], ["H", "2i", 0.0223, 0.9314, 0.7759], ["H", "2i", 0.152, 0.4958, 0.3769], ["H", "2i", 0.1853, 0.3636, 0.2956], ["H", "2i", 0.2785, 0.6942, 0.5157], ["H", "2i", 0.4005, 0.7728, 0.3381], ["H", "2i", 0.4793, 0.4115, 0.6452], ["N", "2i", 0.1338, 0.9082, 0.6574], ["N", "2i", 0.1691, 0.409, 0.5544], ["S", "2i", 0.0343, 0.4317, 0.7359], ["S", "2i", 0.138, 0.3549, 0.8991], ["S", "2i", 0.151, 0.8513, 0.9039], ["S", "2i", 0.2882, 0.2306, 0.0718], ["S", "2i", 0.2954, 0.7256, 0.0712], ["S", "2i", 0.4801, 0.6359, 0.2229], ["I", "2i", 0.4914, 0.135, 0.2421], ["F", "2i", 0.3424, 0.2455, 0.4182]], "relaxed_in": "r²SCAN+rVV10", "starting_structure": "a measured one from the Crystallography Open Database"}, "ground_state": {"method": "r²SCAN+rVV10", "program": "our DFT code", "energy_above_hull_meV_per_atom": 403, "magnetic_order": "ferromagnetic", "kind_of_order_is_decided_in_this_method": false}, "notes_on_the_results": {"notes": ["The remaining notes are on the crystal's structure and ground state.", "Its volume ends 5% smaller than in the measured structure from which it began. The calculation leaves out thermal and zero-point expansion.", "The magnetic order is undecided, since no order with opposed spins was tried. DFT often gives a metal weak moments that the real one lacks, so this one's may not be real.", "The ground state's Fermi level lies about 0.3 eV below a gap of about 1.2 eV, with 2 holes between them for every 60 atoms."]}, "run_times": {"this_property": ["Our DFT code, r²SCAN+rVV10 single point with Bader charges (60 atoms, 128 k-points, spin-polarised): 9.6 min on 16 vCPUs (Intel Xeon)."]}}